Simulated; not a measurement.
{"formula": "LiBaGaF6", "space_group": "P312", "property": "effective masses", "method": {"name": "r²SCAN without spin–orbit coupling or phonons, as the bare bands' conductivity masses, averaged over each edge's carriers at 300 K", "program": "The DFT code and BoltzTraP2 26.3.1", "known_error": "We have no test on bands as narrow as its holes', whose masses depend strongly on the functional, and whose real carriers often hop as small polarons, while in our tests the electrons' masses of 12 semiconductors were 8% off HSE06's."}, "notes": ["A carrier's mass is the harmonic mean over directions.", "The distance to the next band is the least at one k-point, among the states within 0.1 eV of the edge.", "Coordinates of k are in the reciprocal axes of the conventional cell.", "The remaining notes are on the crystal's structure and ground state.", "The gap of a halide in r²SCAN is typically 25 to 35% too narrow, by our tests."], "structure": {"cell": {"a": 5.213, "c": 5.545}, "sites": [["Li", "1a", 0, 0, 0], ["Ba", "1d", "1/3", "2/3", 0.5], ["Ga", "1e", "2/3", "1/3", 0], ["F", "6l", 0.3516, 0.0578, 0.8028]], "relaxed_in": "r²SCAN", "starting_structure": "a calculated one from the Alexandria database"}, "values": {"electron_mass_mₑ": 0.58, "electron_density_of_states_mass_mₑ": 0.57, "effective_density_of_conduction_states_at_300_K_per_cm3": 1.1e+19, "conduction_bottom_at": "Γ", "distance_to_the_next_conduction_band_eV": 2.05, "hole_mass_mₑ": 5.7, "hole_masses_by_direction_mₑ": {"in the ab plane": 5.8, "along c": 5.4}, "hole_density_of_states_mass_mₑ": 18, "effective_density_of_valence_states_at_300_K_per_cm3": 2e+21, "valence_top_at": "near k = (0.24, −0.08, 0.07)", "distance_to_the_next_valence_band_eV": 0.0}, "ground_state": {"method": "r²SCAN", "program": "dft", "energy_above_hull_meV_per_atom": 14, "magnetic_order": "none"}, "run_times": {"this_property": ["r²SCAN single point with band energies, 3 runs (9 atoms, 81 k-points): from 6 s (bands at 1 k-point) to 10 s (bands at 65 k-points) on 4 vCPUs (AMD EPYC), summing to 24 s.", "r²SCAN single point with band energies, 3 runs (9 atoms, 81 k-points): from 9 s (bands at 289 k-points) to 12 s (bands at 320 k-points) on 16 vCPUs (AMD EPYC), summing to 30 s.", "BoltzTraP2, band interpolation and Boltzmann transport (9 atoms, 8 bands, 343 irreducible k-points): 9 s on 4 vCPUs (AMD EPYC).", "Together these used 10 vCPU-minutes."]}}